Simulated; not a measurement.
{"formula": "SrLa4ON4", "space_group": "I4/m", "property": "Seebeck coefficient against doping and temperature", "of": {"carriers": "holes"}, "method": {"name": "Boltzmann equation at a constant relaxation time, on r²SCAN's bands with spin–orbit coupling", "program": "Our DFT code and BoltzTraP2 26.3.1", "known_error": "In our tests on 18 doped crystals with gaps under 1 eV in r²SCAN, it missed 76 measured coefficients by 24 μV/K in the median, and nine in ten by under 100."}, "notes": ["BoltzTraP2 interpolated the bands from 291 k-points that symmetry leaves distinct, and misses further points near the edges by about 1 meV.", "Each mass is that of one parabolic band with as many holes and the same conductivity or Seebeck coefficient. Those are of the holes alone, and count the undoped crystal's own among them.", "The values without an axis are for grains of all orientations side by side.", "While one sign of carrier conducts, the coefficient depends on how the relaxation time changes with energy, and not on its length. The second set of values has scattering in proportion to the density of states, which in doped crystals missed measurements by more, nearly always falling short, and sometimes had the wrong sign.", "Doping only moves the Fermi level in the static crystal's bands, which is crude at 10²¹ per cm³. Phonon drag and polarons are left out, and whether the crystal can be so doped or so heated isn't calculated."], "caution": "Some of these results are doubtful; see the notes after them.", "values": {"net_doping_per_cm3": [1e+18, 1e+19, 1e+20, 1e+21], "seebeck_coefficient_microvolt_per_K": {"300 K": [658, 460, 262, 73], "600 K": [669, 526, 329, 142], "900 K": [-134, 392, 380, 194]}, "seebeck_coefficient_with_scattering_by_density_of_states_microvolt_per_K": {"300 K": [629, 432, 244, 61], "600 K": [466, 494, 298, 97], "900 K": [-403, 25, 321, 132]}, "seebeck_coefficient_by_axis_microvolt_per_K": {"a": {"300 K": [633, 436, 241, 82], "600 K": [477, 532, 339, 168], "900 K": [-455, 13, 388, 214]}, "c": {"300 K": [662, 464, 266, 72], "600 K": [700, 526, 328, 138], "900 K": [139, 489, 378, 191]}}, "conductivity_over_relaxation_time_1e18_per_ohm_m_s": {"300 K": [0.026, 0.26, 2.6, 24], "600 K": [0.025, 0.24, 2.3, 22], "900 K": [0.19, 0.26, 2.1, 19]}, "conductivity_over_relaxation_time_by_axis_1e18_per_ohm_m_s": {"a": {"300 K": [0.0052, 0.051, 0.49, 3.8], "600 K": [0.0052, 0.044, 0.43, 4.1], "900 K": [0.13, 0.08, 0.41, 4.0]}, "c": {"300 K": [0.067, 0.67, 6.7, 64], "600 K": [0.064, 0.62, 6.2, 57], "900 K": [0.31, 0.62, 5.4, 50]}}, "undoped_seebeck_coefficient_microvolt_per_K": {"600 K": -277, "900 K": -218}, "undoped_seebeck_coefficient_with_scattering_by_density_of_states_microvolt_per_K": {"600 K": -595, "900 K": -423}, "undoped_seebeck_coefficient_by_axis_microvolt_per_K": {"a": {"600 K": -658, "900 K": -477}, "c": {"600 K": 78, "900 K": 41}}, "undoped_conductivity_over_relaxation_time_1e18_per_ohm_m_s": {"600 K": 0.0096, "900 K": 0.2}, "undoped_conductivity_over_relaxation_time_by_axis_1e18_per_ohm_m_s": {"a": {"600 K": 0.007, "900 K": 0.15}, "c": {"600 K": 0.015, "900 K": 0.31}}, "undoped_carriers_of_each_sign_per_cm3": {"600 K": 1.2e+17, "900 K": 2.7e+18}, "fermi_level_below_the_valence_band_top_eV": {"300 K": [-0.13, -0.07, -0.01, 0.1], "600 K": [-0.32, -0.2, -0.08, 0.08], "900 K": [-0.44, -0.34, -0.17, 0.04]}, "conductivity_mass_in_electron_masses": {"300 K": [1.1, 1.1, 1.1, 1.2], "600 K": [1.2, 1.2, 1.2, 1.3], "900 K": [1.4, 1.4, 1.4, 1.5]}, "seebeck_mass_in_electron_masses": {"300 K": [3.6, 3.6, 3.5, 2.5], "600 K": [3.0, 3.0, 3.0, 2.8], "900 K": [3.0, 3.0, 3.0, 3.0]}, "highest_power_factor_over_relaxation_time_1e10_W_per_m_K2_s": {"300 K": 22, "600 K": 44, "900 K": 73}, "doping_at_that_power_factor_per_cm3": {"300 K": 3e+20, "600 K": 8e+20, "900 K": 1e+21}, "seebeck_coefficient_at_that_power_factor_microvolt_per_K": {"300 K": 171, "600 K": 158, "900 K": 194}, "gap_of_these_bands_eV": 0.76}, "structure": {"cell": {"a": 8.378, "c": 5.26}, "sites": [["Sr", "2a", 0, 0, 0], ["La", "8h", 0.1967, 0.3998, 0], ["O", "2b", 0, 0, 0.5], ["N", "8h", 0.1035, 0.6848, 0]], "relaxed_in": "r²SCAN", "starting_structure": "a calculated one, made by putting other elements into a structure from the Materials Project or the Crystallography Open Database and relaxing it with the learned potential PET-OMat"}, "ground_state": {"method": "r²SCAN", "program": "our DFT code", "energy_above_hull_meV_per_atom": 20, "magnetic_order": "none"}, "repeats": [{"of": "Boltzmann transport at a constant relaxation time", "report": ["It rests on VASP's bands in r²SCAN, with spin–orbit coupling. Only the bands were repeated. Any amount by which they were moved apart is set by the first code's gaps, and is unchecked. The interpolation, the sums and what is assumed of the scattering are the same for both codes.", "The bands then have a gap of 0.76 eV.", "At the same dopings, the Seebeck coefficients in μV/K are 659, 461, 263 and 75 at 300 K; 668, 528, 330 and 143 at 600 K; −136, 389, 381 and 195 at 900 K.", "Undoped, the coefficient is −279 at 600 K; −219 at 900 K.", "The doped conductivities over the relaxation time, in 10¹⁸/(Ω m s), are 0.026, 0.26, 2.5 and 24 at 300 K; 0.025, 0.23, 2.3 and 22 at 600 K; 0.19, 0.26, 2.1 and 19 at 900 K."], "run_times": {"this_calculation": ["BoltzTraP2, band interpolation and Boltzmann transport (10 atoms, 24 bands, 291 irreducible k-points): 8 s on 4 vCPUs (Intel Xeon).", "BoltzTraP2, band interpolation and search for valleys (10 atoms, 24 bands, 291 irreducible k-points): 4 s on 4 vCPUs (Intel Xeon)."]}}], "notes_on_the_results": {"notes": ["The undoped crystal's own electrons and holes change the coefficient by 10 μV/K or more up to 10¹⁸ per cm³ at 600 K and up to 10¹⁹ at 900 K, and the second set's often at heavier doping and lower temperature too. Those values, of which some even have their sign reversed, hang on the gap, and on giving electrons and holes the same relaxation time. r²SCAN usually makes a gap too narrow. HSE06 gives these bands a gap of 1.31 eV.", "The bands have a gap of 0.76 eV, against a gap of 0.82 eV without spin–orbit coupling. r²SCAN puts empty f bands too low and filled ones too high, so these results would be unreliable if the narrow f bands of La lay near a band edge, which this calculation doesn't tell.", "Within 0.3 eV of their top, the valence bands have maxima at the zone-boundary point k = (1, 0, 0) (one valley), at the zone-boundary point k = (0.5, 0.5, 0) (2 valleys), at the zone-boundary point k = (0.5, 0.5, 0) (2 valleys, 0.16 eV lower), at a point near k = (0.23, 0.46, 0) (4 valleys, 0.16 eV lower) and further off at other points. Here k is in the reciprocal axes of the conventional cell. Valleys with a barrier of under 15 meV between them count as one.", "The undoped values hang on the gap, and the coefficient above all on the assumption that electrons and holes have the same relaxation time. At 300 K the gap is too wide for the sums to give them.", "The highest power factor is sought among the dopings of 10¹⁷ to 10²¹ per cm³ that give the coefficient the carriers' own sign, and leave the Fermi level within 0.5 eV of the gap. At 900 K it is still rising at one of those limits.", "The remaining notes are on the crystal's structure and ground state.", "At its size, the gap in r²SCAN is typically 20 to 40% too narrow, by our tests, and can be under half the real one."]}, "run_times": {"this_property": ["Our DFT code, r²SCAN+SOC single point with band energies, 3 runs (10 atoms, 96 k-points): from 15 s (bands at 42 k-points) to 35 s (bands at 128 k-points) on 16 vCPUs (AMD EPYC), summing to 82 s.", "BoltzTraP2, band interpolation and Boltzmann transport (10 atoms, 12 bands, 291 irreducible k-points): 7 s on 4 vCPUs (AMD EPYC).", "BoltzTraP2, band interpolation and search for valleys (10 atoms, 12 bands, 291 irreducible k-points): 4 s on 4 vCPUs (AMD EPYC).", "Together these used 23 vCPU-minutes."]}}